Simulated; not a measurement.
{"formula": "C6H4N6", "space_group": "P2_1/c", "property": "orbital make-up of the electronic states", "method": {"name": "r²SCAN+rVV10, with Löwdin's projections of the states", "program": "our DFT code", "known_error": "In our tests on 61 crystals, our DFT code and VASP agreed within 0.05 eV on a centre and 1 point on a share nine times in ten, but another choice of orbitals often changes a share by 10 to 60% of itself, and typically moves a centre by 0.1 eV, or by 0.3 for an early metal's d and 0.7 for a metal's p."}, "notes": ["Our DFT code projects the states on free atoms' orbitals, made orthogonal by Löwdin's method, and our own script averages over energy, so counts and shares are approximate.", "A shell's centre is the mean energy of the middle 80% of its filled states, over all its element's atoms, and its marks are the means around their 10% and 90% points. Its count includes its share of the bonds, so a formally empty shell has one too.", "Energies are from the valence-band top, and states are counted down to −12 eV. A shell may have gaps between its marks, so its centre is a mean and needn't be a level. Weight in a distant band can pull a mark far out, and the centre too.", "The shares of the highest filled and the lowest empty state are means over any states that are degenerate with them. Those within 0.3 eV can differ, since a flatter band nearby can outweigh that state.", "The rest of the states lies in shells that aren't named, such as most elements' outer s, or in no orbital, as between the atoms.", "The remaining notes are on the crystal's structure and ground state.", "In a crystal of molecules, the gap in r²SCAN+rVV10 was typically 35 to 45% narrower than by G₀W₀ in our tests."], "caution": "Some of these results are doubtful; see the notes after them.", "values": {"filled_shells": {"C 2p": {"electrons_per_atom": 2.8, "centre_eV": -5.12, "lower_mark_eV": -9.9, "upper_mark_eV": -1.1}, "H 1s": {"electrons_per_atom": 0.7, "centre_eV": -6.01, "lower_mark_eV": -10.1, "upper_mark_eV": -3.7}, "N 2p": {"electrons_per_atom": 2.9, "centre_eV": -5.68, "lower_mark_eV": -8.6, "upper_mark_eV": -1.5}}, "shares_within_0.3_eV_of_the_valence_band_top_percent": {"C 2p": 50, "N 2p": 49, "the rest": 1}, "shares_within_0.3_eV_of_the_conduction_band_bottom_percent": {"N 2p": 77, "C 2p": 13, "H 1s": 1, "the rest": 9}, "shares_of_the_highest_filled_state_percent": {"C 2p": 50, "N 2p": 48, "the rest": 1}, "shares_of_the_lowest_empty_state_percent": {"N 2p": 81, "C 2p": 7, "H 1s": 2, "the rest": 10}}, "structure": {"cell": {"a": 6.686, "b": 19.95, "c": 5.15, "beta": 97.53}, "sites": [["C", "4e", 0.0117, 0.1789, 0.2459], ["C", "4e", 0.0179, 0.5886, 0.8501], ["C", "4e", 0.1507, 0.0868, 0.5172], ["C", "4e", 0.156, 0.68, 0.1212], ["C", "4e", 0.1653, 0.1325, 0.3131], ["C", "4e", 0.1709, 0.6347, 0.9189], ["H", "4e", 0.0242, 0.2141, 0.0886], ["H", "4e", 0.0298, 0.5535, 0.692], ["H", "4e", 0.2746, 0.7164, 0.1754], ["H", "4e", 0.3023, 0.6345, 0.8164], ["N", "4e", 0.3009, 0.0022, 0.7566], ["N", "4e", 0.3067, 0.5371, 0.4158], ["N", "4e", 0.3137, 0.0423, 0.5788], ["N", "4e", 0.3393, 0.1278, 0.1871], ["N", "4e", 0.3647, 0.169, 0.018], ["N", "4e", 0.4092, 0.2031, 0.859]], "relaxed_in": "r²SCAN+rVV10", "starting_structure": "a measured one from the Crystallography Open Database"}, "ground_state": {"method": "r²SCAN+rVV10", "program": "our DFT code", "energy_above_hull_meV_per_atom": 444, "magnetic_order": "none"}, "notes_on_the_results": {"notes": ["What a shell has below the lowest energy that is counted, as in the 2s bands of N, O and F, is left out, so its count can be short. That limit may run through a band here, so the marks and centres of H 1s may depend on it."]}, "run_times": {"this_property": ["Our DFT code, r²SCAN+rVV10 single point with density of states (64 atoms, 60 k-points, 297-point k-mesh for the density of states): 2.8 min on 16 vCPUs (Intel Xeon)."]}}